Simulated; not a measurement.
{"formula": "EuMgGe", "space_group": "Pnma", "property": "Bader charges", "method": {"name": "r²SCAN, with Bader's analysis of the density", "program": "our DFT code", "known_error": "In our tests on over 100 crystals, our DFT code's and VASP's mean charges of an element differed by 0.01 e in the median, and by about 0.3 e at most, in perchlorates, where our DFT code's match a calculation with all the electrons."}, "notes": ["A Bader charge is not an oxidation state: in a salt it's usually smaller, and in an alloy it also counts how the atoms share the space.", "Our own script averages the atoms' charges, and gives any maximum of the density on a bond between two like atoms of a non-metal or metalloid to those atoms.", "Electrons between the atoms, as in an electride, count as an atom's unless the density has a maximum there.", "The remaining notes are on the crystal's structure and ground state.", "r²SCAN puts Eu's filled 4f levels too high, which narrows the gap of a compound of divalent Eu or closes it, and its volume can be 5% too small.", "r²SCAN can choose the wrong magnetic order in a metal."], "structure": {"cell": {"a": 7.615, "b": 4.504, "c": 8.496}, "sites": [["Eu", "4c", 0.018, 0.25, 0.1819], ["Mg", "4c", 0.1441, 0.25, 0.5631], ["Ge", "4c", 0.2748, 0.25, 0.8877]], "relaxed_in": "r²SCAN", "starting_structure": "a calculated one from the Materials Project"}, "values": {"mean_charges_e": {"Eu": 1.19, "Mg": 1.44, "Ge": -2.63}, "mean_basin_volumes_Å3": {"Eu": 22.4, "Mg": 8.1, "Ge": 42.4}}, "ground_state": {"method": "r²SCAN", "program": "our DFT code", "energy_above_hull_meV_per_atom": 0, "magnetic_order": "ferromagnetic"}, "run_times": {"this_property": ["Our DFT code, r²SCAN single point with Bader charges (12 atoms, 384 k-points, spin-polarised): 55 s on 16 vCPUs (AMD EPYC)."]}}